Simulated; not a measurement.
{"formula": "Rb2Ga2As2O", "space_group": "C2/m", "property": "spin–orbit splittings at the band edges", "method": {"name": "r²SCAN with spin–orbit coupling", "program": "dft", "known_error": "In our tests on 11 semiconductors with no atom heavier than tellurium, r²SCAN's split-off energies were typically 5% under the measured ones (in Carrier and Wei, arXiv:cond-mat/0403409), while its gaps are usually too narrow, and its spin splittings have had only one test against measurement (Sakano et al., arXiv:1205.3005)."}, "notes": ["The bands, and so the gap, were made self-consistent with spin–orbit coupling, with no atom moved.", "The crystal has an inversion, which with time reversal keeps every level twofold, so no band's spins are split.", "Coordinates of k are in the reciprocal axes of the conventional cell.", "The remaining notes are on the crystal's structure and ground state.", "The gap in r²SCAN+rVV10 is typically 20 to 30% too narrow, by our tests."], "values": {"r²SCAN_gap_without_the_coupling_eV": 1.35, "r²SCAN_gap_with_the_coupling_eV": 1.29, "valence_top_at": "Γ", "conduction_bottom_at": "near k = (1, 0, −0.25)", "valence_spin_splitting_meV": 0, "valence_spin_splitting_coefficient_α_eV_Å": 0, "conduction_spin_splitting_meV": 0, "conduction_spin_splitting_coefficient_α_eV_Å": 0}, "structure": {"cell": {"a": 12.138, "b": 4.032, "c": 7.93, "beta": 120.6}, "sites": [["Rb", "4i", 0.4442, 0, 0.6814], ["Ga", "4i", 0.1701, 0, 0.058], ["As", "4i", 0.2025, 0, 0.764], ["O", "2a", 0, 0, 0]], "relaxed_in": "r²SCAN+rVV10", "starting_structure": "a calculated one from the Alexandria database"}, "ground_state": {"method": "r²SCAN+rVV10", "program": "dft", "energy_above_hull_meV_per_atom": 2, "magnetic_order": "none"}, "notes_on_the_results": {"notes": ["Without the coupling, neither edge is a threefold level that lies clear of the other bands, so no split-off energy is given."]}, "run_times": {"this_property": ["r²SCAN single point, 2 runs (7 atoms): 5 s (60 k-points) and 19 s (240 k-points) on 4 vCPUs (Intel Xeon).", "r²SCAN single point with band energies, 3 runs (7 atoms, 60 k-points): from 15 s (bands at 27 k-points) to 19 s (bands at 22 k-points) on 4 vCPUs (Intel Xeon), summing to 52 s.", "r²SCAN+SOC single point with band energies (7 atoms, 60 k-points, with a search for the band edges over many further k-points): 9 s on 16 vCPUs (Intel Xeon).", "Together these used 7.5 vCPU-minutes."]}}